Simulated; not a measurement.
{"formula": "La3Cu2Zn2As4", "space_group": "P-3m1", "property": "relaxed structure and formation energy", "method": {"name": "r²SCAN", "program": "dft", "known_error": "On compounds other than oxides and halides in our tests, it missed measured formation enthalpies by 0.06 eV per atom and volumes by 1.6% on average. Its competing phases and elements may have used any of our builds. Put on one zero, their energies agreed within 0.13 meV per atom in nine of ten, but about one magnetic run in fifty ended in another state."}, "notes": ["A learned potential took the relaxation's first steps, and DFT finished it. No distortion of lower symmetry was looked for, except any that an order of spins or orbitals brings, so the crystal may be unstable against one.", "The hull is built from a list of measured and predicted phases of these elements, in the same method. Most of those were relaxed by a learned potential and then loosely by DFT, which in a few left the potential's cell as it was.", "In our tests the cohesive energies of 22 transition metals missed by 0.4 eV per atom on average, and a compound carries its elements' errors in proportion.", "The states at the Fermi level are averaged over about 0.1 eV.", "A label such as La1 counts that element's sites, in the structure's order.", "Our list of phases has no other structure of this formula, so none was compared."], "structure": {"cell": {"a": 4.169, "c": 15.781}, "sites": [["La", "1a", 0, 0, 0], ["La", "2c", 0, 0, 0.2705], ["Cu", "2d", "1/3", "2/3", 0.1358], ["Zn", "2d", "1/3", "2/3", 0.5614], ["As", "2d", "1/3", "2/3", 0.397], ["As", "2d", "1/3", "2/3", 0.8621]], "relaxed_in": "r²SCAN", "before_relaxation": {"source": "a calculated one from the Alexandria database", "space_group": "P-3m1", "cell": {"a": 4.207, "c": 15.709}, "sites": [["La", "1a", 0, 0, 0], ["La", "2c", 0, 0, 0.27], ["Cu", "2d", "1/3", "2/3", 0.1347], ["Zn", "2d", "1/3", "2/3", 0.5624], ["As", "2d", "1/3", "2/3", 0.3951], ["As", "2d", "1/3", "2/3", 0.8619]]}}, "values": {"formation_energy_eV_per_atom": -0.948, "energy_above_hull_meV_per_atom": 132, "cohesive_energy_eV_per_atom": 4.04, "band_gap_eV": 0.0, "states_at_fermi_level_per_eV_per_atom": 0.7, "unenhanced_sommerfeld_coefficient_mJ_per_K2_per_mol_of_atoms": 1.64, "density_g_per_cm3": 6.81, "volume_Å3_per_atom": 21.59, "magnetic_order": "none", "dimensions_of_bonding": 3, "is_polar": false, "nearest_neighbours_Å": {"Cu–As": 2.41, "Zn–As": 2.49, "La–As": 3.13, "La–Cu": 3.21}, "neighbours": {"La1": "6 Cu at 3.22 Å and 6 As at 3.24 Å [LaAs₆ octahedron, angles 80 to 100°]", "La2": "6 As (3 at 3.13 and 3 at 3.19 Å), 3 Cu at 3.21 Å and 3 Zn at 3.58 Å [LaAs₆ octahedron, angles 82 to 97°]", "Cu": "3 As at 2.41 Å and 6 La (3 at 3.21 and 3 at 3.22 Å) [CuAs₃ trigonal plane]", "Zn": "4 As (3 at 2.49 and 1 at 2.59 Å), 3 Zn at 3.09 Å and 3 La at 3.58 Å [ZnAs₄ tetrahedron, angles 105 to 113°]", "As1": "4 Zn (3 at 2.49 and 1 at 2.59 Å) and 3 La at 3.13 Å", "As2": "3 Cu at 2.41 Å and 6 La (3 at 3.19 and 3 at 3.24 Å)"}, "lowest_mixture_of_other_formulas": [{"formula": "LaAs", "space_group": "Fm-3m", "share_of_atoms": 0.448, "formation_energy_eV_per_atom": -1.838, "structure_is_from": "the Materials Project"}, {"formula": "LaZn3As3", "space_group": "R-3", "share_of_atoms": 0.294, "formation_energy_eV_per_atom": -0.723, "structure_is_by_analogy": true}, {"formula": "Cu3Zn", "space_group": "Pm-3m", "share_of_atoms": 0.224, "formation_energy_eV_per_atom": -0.076, "structure_is_by_analogy": true}, {"formula": "LaCu2As2", "space_group": "Pnma", "share_of_atoms": 0.035, "formation_energy_eV_per_atom": -0.802, "structure_is_by_analogy": true}], "energy_above_that_mixture_meV_per_atom": 132}, "notes_on_the_results": {"notes": ["Through its 6 As, La1 shares faces with 2 La, edges with 6 La and 6 Cu, and corners with 12 La (La–As–La 136°) and 6 Cu. Through its 6 As, La2 shares a face with 1 La, edges with 6 La, 3 Cu and 3 Zn, and corners with 6 La (La–As–La 136°), 3 Cu and 6 Zn. Through its 3 As, Cu shares edges with 6 La, and corners with 6 La and 6 Cu (Cu–As–Cu 120°). Through its 4 As, Zn shares edges with 3 La and 3 Zn, and corners with 6 La and 6 Zn (Zn–As–Zn 113°).", "The formation energy is relative to double hcp La, fcc Cu, hcp Zn and black As (not its usual form).", "The LaZn₃As₃ in the mixture lies 3 meV per atom below a measured form, which is in space group Pnma (COD 4326722).", "No lower state came from starting with parallel or opposed spins."]}, "run_times": {"relaxation_and_ground_state": ["The learned potential PET-MAD, first guess at the structure, which DFT may not use (11 atoms): 9 s on 4 vCPUs (AMD EPYC).", "r²SCAN single point, 8 runs (11 atoms): from 6 s (225 k-points, light settings) to 18 s (225 k-points, spin-polarised, light settings) on 4 vCPUs (AMD EPYC), summing to 96 s.", "r²SCAN single point, 5 runs: from 11 s (11 atoms, 576 k-points) to 1.7 min (22 atoms, 150 k-points, spin-polarised, light settings) on 16 vCPUs (Intel Xeon), summing to 4.0 min.", "r²SCAN relaxation (11 atoms, 225 k-points, 5 steps): 10 s on 16 vCPUs (Intel Xeon).", "r²SCAN single point with band energies (11 atoms, 225 k-points, bands at 115 k-points): 10 s on 16 vCPUs (AMD EPYC).", "Together these used 77 vCPU-minutes."]}}